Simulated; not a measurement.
{"formula": "Rb2Li2ZrSe4", "space_group": "C2/m", "property": "spin–orbit splittings at the band edges", "method": {"name": "r²SCAN with spin–orbit coupling", "program": "dft", "known_error": "In our tests on 11 semiconductors with no atom heavier than tellurium, r²SCAN's split-off energies were typically 5% under the measured ones (in Carrier and Wei, arXiv:cond-mat/0403409), while its gaps are usually too narrow, and its spin splittings have had only one test against measurement (Sakano et al., arXiv:1205.3005)."}, "notes": ["The bands, and so the gap, were made self-consistent with spin–orbit coupling, with no atom moved.", "The crystal has an inversion, which with time reversal keeps every level twofold, so no band's spins are split.", "The remaining notes are on the crystal's structure and ground state.", "The gap in r²SCAN+rVV10 is typically 20 to 30% too narrow, by our tests."], "caution": "Some of these results are doubtful; see the notes after them.", "structure": {"cell": {"a": 15.093, "b": 4.073, "c": 7.863, "beta": 109.34}, "sites": [["Rb", "4i", 0.1373, 0, 0.5618], ["Li", "4i", 0.3198, 0, 0.0169], ["Zr", "2a", 0, 0, 0], ["Se", "4i", 0.1883, 0, 0.1658], ["Se", "4i", 0.4853, 0, 0.2248]], "relaxed_in": "r²SCAN+rVV10", "starting_structure": "a calculated one from the Alexandria database"}, "values": {"r²SCAN_gap_without_the_coupling_eV": 1.23, "r²SCAN_gap_with_the_coupling_eV": 1.15, "valence_top_at": "Γ", "conduction_bottom_at": "Γ", "valence_spin_splitting_meV": 0, "valence_spin_splitting_coefficient_α_eV_Å": 0, "conduction_spin_splitting_meV": 0, "conduction_spin_splitting_coefficient_α_eV_Å": 0}, "ground_state": {"method": "r²SCAN+rVV10", "program": "dft", "energy_above_hull_meV_per_atom": 0, "magnetic_order": "none"}, "notes_on_the_results": {"notes": ["Without the coupling, the valence edge at Γ has three levels within 421 meV. With it, the second pair of levels there lies 200 meV lower than the first, and the third 591 meV lower. The closest fit to one threefold level has a split-off energy of 361 meV. That doesn't count as a value, since levels so far apart may be unrelated, and fit by chance.", "Without the coupling, the conduction edge isn't a threefold level that lies clear of the other bands, so it gets no split-off energy."]}, "run_times": {"this_property": ["r²SCAN single point, 2 runs (9 atoms): 8 s (48 k-points) and 19 s (200 k-points) on 4 vCPUs (Intel Xeon).", "r²SCAN single point with band energies, 2 runs (9 atoms, 48 k-points): 11 s (bands at 17 k-points) and 21 s (bands at 88 k-points) on 4 vCPUs (Intel Xeon).", "r²SCAN+SOC single point with band energies (9 atoms, 48 k-points, with a search for the band edges over many further k-points): 16 s on 16 vCPUs (Intel Xeon).", "Together these used 8.2 vCPU-minutes."]}}